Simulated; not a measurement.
{"formula": "CsInSnBr4", "space_group": "I4mm", "property": "band gap", "method": {"name": "HSE06, without phonons or spin–orbit coupling, but for the values that name the coupling", "program": "dft", "known_error": "In our tests on 31 oxides and halides of Zn, Cd, Ga, In, Ge, Sn or Sb, HSE06's gap was nearly always narrower than the measured one, by 0.55 eV on average."}, "notes": ["The change that spin–orbit coupling makes to the gap is from HSE06 made self-consistent with it.", "If this is a halide perovskite, its gap with the coupling is far too narrow: in our tests by 0.5 eV with germanium, and in static cubic cells by 1.1 to 2.1 with tin and 1.5 with lead.", "Coordinates of k are in the reciprocal axes of the conventional cell."], "structure": {"cell": {"a": 5.73, "c": 17.138}, "sites": [["Cs", "2a", 0, 0, 0], ["In", "2a", 0, 0, 0.2802], ["Sn", "2a", 0, 0, 0.6387], ["Br", "2a", 0, 0, 0.4484], ["Br", "2a", 0, 0, 0.7987], ["Br", "4b", 0, 0.5, 0.1392]], "relaxed_in": "r²SCAN+rVV10", "starting_structure": "a calculated one from the Alexandria database"}, "values": {"band_gap_eV": 1.65, "gap_type": "direct", "valence_top_at": "zone-boundary point k = (0.5, 0.5, 0)", "conduction_bottom_at": "zone-boundary point k = (0.5, 0.5, 0)", "least_direct_gap_eV": 1.65, "band_gap_with_spin_orbit_eV": 1.45, "least_direct_gap_with_spin_orbit_eV": 1.45}, "ground_state": {"method": "r²SCAN+rVV10", "program": "dft", "energy_above_hull_meV_per_atom": 113, "band_gap_eV": 1.36, "band_gap_with_spin_orbit_eV": 1.17, "magnetic_order": "none"}, "notes_on_the_results": {"notes": ["The valence bands are as high at the zone-boundary point k = (0.5, 0.5, 0.5), to within 0.01 eV."]}, "run_times": {"this_property": ["HSE06 single point with band energies, 2 runs (7 atoms): 11 s (16 k-points, bands at 1 k-point) and 21 s (75 k-points, bands at 2 k-points) on 16 vCPUs (Intel Xeon).", "HSE06+SOC single point with band energies (7 atoms, 16 k-points, bands at 1 k-point): 49 s on 16 vCPUs (Intel Xeon).", "Together these used 22 vCPU-minutes."]}}